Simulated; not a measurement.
{"formula": "BaSnBr6", "space_group": "C2/m", "property": "effective masses", "method": {"name": "r²SCAN+rVV10 without spin–orbit coupling or phonons, as the bare bands' conductivity masses, averaged over each edge's carriers at 300 K", "program": "The DFT code and BoltzTraP2 26.3.1", "known_error": "In our tests against HSE06 with spin–orbit coupling, r²SCAN's mean masses were 8% off for the electrons of 12 semiconductors and 13% off for the holes of nine, which were mostly too light."}, "notes": ["A carrier's mass is the harmonic mean over directions.", "The distance to the next band is the least at one k-point, among the states within 0.1 eV of the edge.", "The remaining notes are on the crystal's structure and ground state.", "The gap of a halide in r²SCAN+rVV10 is typically 25 to 35% too narrow, by our tests."], "structure": {"cell": {"a": 8.195, "b": 10.541, "c": 6.358, "beta": 107.06}, "sites": [["Ba", "2a", 0, 0, 0], ["Sn", "2d", 0, 0.5, 0.5], ["Br", "4i", 0.206, 0, 0.5849], ["Br", "8j", 0.1292, 0.3277, 0.7953]], "relaxed_in": "r²SCAN+rVV10", "starting_structure": "a calculated one from the Alexandria database"}, "values": {"electron_mass_mₑ": 0.28, "electron_masses_by_direction_mₑ": {"at 7° from [101]": 0.19, "along b": 0.33, "at 8° from [10−1]": 0.41}, "electron_density_of_states_mass_mₑ": 0.29, "effective_density_of_conduction_states_at_300_K_per_cm3": 3.9e+18, "conduction_bottom_at": "Γ", "distance_to_the_next_conduction_band_eV": 3.9, "hole_mass_mₑ": 1.4, "hole_masses_by_direction_mₑ": {"along b": 0.84, "at 3° from [10−1]": 1.3, "at 12° from [101]": 4.2}, "hole_density_of_states_mass_mₑ": 1.6, "effective_density_of_valence_states_at_300_K_per_cm3": 5.2e+19, "valence_top_at": "Γ", "distance_to_the_next_valence_band_eV": 0.44}, "ground_state": {"method": "r²SCAN+rVV10", "program": "dft", "energy_above_hull_meV_per_atom": 60, "magnetic_order": "none"}, "notes_on_the_results": {"notes": ["The remaining notes are on the crystal's structure and ground state.", "The crystal's strongest bonds, judged by their lengths, formed chains before its relaxation, and now form a three-dimensional network."]}, "run_times": {"this_property": ["r²SCAN+rVV10 single point with band energies, 6 runs (8 atoms, 40 k-points): from 5 s (bands at 63 k-points) to 16 s (bands at 320 k-points) on 16 vCPUs (Intel Xeon), summing to 55 s.", "BoltzTraP2, band interpolation and Boltzmann transport (8 atoms, 3 bands, 661 irreducible k-points): 24 s on 4 vCPUs (AMD EPYC).", "Together these used 16 vCPU-minutes."]}}